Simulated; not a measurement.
{"formula": "LaNiCuAs2", "space_group": "I-4m2", "property": "optical response and colour of a metal", "method": {"name": "r²SCAN", "program": "dft", "known_error": "In our tests on 21 metals, its reflectance near 633 nm missed the measured one by 4 percentage points in the median, but by 19 to 28 in copper, TiN and AuAl₂, and in an earlier test by 38 in VN."}, "notes": ["The spectrum is that of independent particles, without local fields or spin–orbit coupling. The free electrons' damping isn't calculated, but taken as 0.1 eV. The transitions between bands are smeared by 0.1 eV, and their lifetimes, which would smooth peaks and dips, are left out.", "A reflectance is a flat surface's at normal incidence, and the colour is that of its mirror reflection in daylight. They and ε are means over polarisations. The film is free-standing and has that mean ε, and the sunlight is AM1.5G. The sphere is far smaller than the wavelength, and a value for a range is a mean over photon energy.", "r²SCAN puts the filled d bands of Cu too high, so any transitions from them begin too low, in a true metal by some tenths of an eV. r²SCAN misplaces the f levels of La, so the transitions from or to them are unreliable.", "The lowest plasmon is taken as the first energy at which ε₁ rises through zero with an ε₂ under 2, or under 5 if that zero is sharp. The strongest peak of energy loss can lie far higher. Over 8 eV ε₁ often grazes zero, so the plasmon can be many eV wide, and another zero could have counted. Its energy hasn't been tested against measurement."], "values": {"unscreened_plasma_energy_of_free_electrons_eV": 4.1, "polarisation_of_plasmon_and_onset": "none, as they are those of the mean ε", "lowest_plasmon_eV": 15.51, "interband_onset_eV": null, "reflectance_percent": {"450 nm": 46, "550 nm": 43, "633 nm": 44, "650 nm": 45}, "permittivity_at_633_nm": {"ε1": 2.1, "ε2": 12}, "interband_ε2": {"0.5 eV": 43, "0.75 eV": 45, "1 eV": 30, "1.25 eV": 19, "1.5 eV": 13, "2 eV": 13, "3 eV": 10, "5 eV": 9.3}, "colour_CIELAB": {"L*": 72, "a*": 2, "b*": -1, "C*": 2}, "sunlight_absorbed_by_an_opaque_piece_percent": 46, "daylight_through_a_10_nm_film_percent": 34, "width_of_hyperbolic_range_eV": 0.0, "absorption_of_a_small_sphere_in_water_um2_per_um3": {"400 to 700 nm": 19, "700 to 1350 nm": 7.4}, "mean_interband_ε2_from_800_to_2500_nm": 31}, "structure": {"cell": {"a": 4.052, "c": 11.005}, "sites": [["La", "2a", 0, 0, 0], ["Ni", "2c", 0, 0.5, 0.25], ["Cu", "2d", 0, 0.5, 0.75], ["As", "4e", 0, 0, 0.3653]], "relaxed_in": "r²SCAN", "starting_structure": "a calculated one from the Alexandria database"}, "ground_state": {"method": "r²SCAN", "program": "dft", "energy_above_hull_meV_per_atom": 56, "magnetic_order": "none"}, "notes_on_the_results": {"notes": ["The mean ε₁ first rises through zero at 1.81 eV, but with an ε₂ of 12 that is too damped to count as a plasmon. The lowest zero that is sharp, or has little loss, is the plasmon at 15.51 eV.", "Up to 8 eV, the mean ε₂ of the transitions between bands has a local peak of 10 at 4.7 eV. It is already over 1 at 0.3 eV, the lowest energy that is looked at, so no onset is given. A clear window, in which it stays under 1 just above the plasmon, is looked for only where the plasmon lies under 5 eV.", "At 633 nm, by axis, ε is 4.2 + 13i across c and −2.0 + 10i along c. Depending on the polarisation, it reflects 43% across c and 47% along c, a contrast of 4 points.", "The absorption of a small sphere of it in water has no strong, clear peak between 0.5 and 5 eV, but rises to 50 μm² per μm³ by 5 eV. The sphere's plasmon needs ε₁ near −3.5 and a small ε₂.", "From 4.76 eV to 6.45 eV, ε₁ is negative for one polarisation and positive for another, and that is the widest of several such stretches. But to count as hyperbolic it has to be larger in size than ε₂ in both, and no such range is 0.05 eV wide. Within that stretch it comes nearest at 6.08 eV, where ε is 2.1 + 8.0i across c and −2.3 + 6.2i along c."]}, "run_times": {"this_property": ["r²SCAN single point with independent-particle optics (5 atoms, 800 k-points, 400-point k-mesh for the optics, 85 bands, k·p interpolation between the k-points): 63 s on 4 vCPUs (AMD EPYC)."]}}